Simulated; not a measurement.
{"formula": "K7CaLu2B15O30", "space_group": "R32", "property": "band gap under pressure", "method": {"name": "r²SCAN, from cells of slightly less and more volume with the shape and atoms relaxed, at 0 K", "program": "dft", "known_error": "In our tests of r²SCAN on nine mostly stiff crystals without moments, the gap's dE/d ln V was on average 1.0 eV from the measured one and its dE/dP 7 meV per GPa, though a soft crystal's error per GPa can be many times that."}, "notes": ["The remaining notes are on the crystal's structure and ground state.", "The gap in r²SCAN is typically 20 to 30% too narrow, by our tests."], "caution": "Some of these results are doubtful; see the notes after them.", "values": {"gap_slope_with_pressure_meV_per_GPa": 5.9, "gap_slope_with_log_volume_eV": -0.27, "least_direct_gap_slope_with_log_volume_eV": null, "hydrostatic_bulk_modulus_GPa": 46.6}, "structure": {"cell": {"a": 13.16, "c": 14.889}, "sites": [["K", "3a", 0, 0, 0], ["K", "9d", 0.4896, 0, 0], ["K", "9e", 0.4627, 0, 0.5], ["Ca", "3b", 0, 0, 0.5], ["Lu", "6c", 0, 0, 0.2796], ["B", "9d", 0.7493, 0, 0], ["B", "18f", 0.0806, 0.5541, 0.2754], ["B", "18f", 0.0958, 0.8699, 0.1384], ["O", "18f", 0.0026, 0.8164, 0.08], ["O", "18f", 0.0074, 0.484, 0.2055], ["O", "18f", 0.0343, 0.5964, 0.3386], ["O", "18f", 0.0522, 0.142, 0.6139], ["O", "18f", 0.0582, 0.1602, 0.2041]], "relaxed_in": "r²SCAN", "starting_structure": "a measured one from the Crystallography Open Database"}, "ground_state": {"method": "r²SCAN", "program": "dft", "energy_above_hull_meV_per_atom": 0, "band_gap_eV": 4.94, "magnetic_order": "none"}, "notes_on_the_results": {"notes": ["With 2% less and more volume (steps of 0.02 in ln V), and the shape and atoms relaxed, the pressure changes by +0.95 and −0.92 GPa, which is a bulk modulus of 46.6 GPa. Each 1% of volume changes a by 0.39% and c by 0.23%.", "The r²SCAN gap changes by +7 meV when squeezed and by −4 meV when stretched, so dE/d ln V is −0.27 eV and dE/dP is 5.9 meV per GPa.", "The least direct gap changes by +6 meV when squeezed and by +3 meV when stretched. Those make no single slope. The squeezed side alone gives a dE/d ln V of −0.29 eV and the stretched side 0.14, and neither counts as a result.", "A slope of under 1 eV in the volume is within the method's error, so even its sign is unsure."]}, "run_times": {"this_property": ["r²SCAN relaxation in a fixed cell, 5 runs (55 atoms, 54 k-points): from 25 s (2 steps) to 55 s (6 steps) on 16 vCPUs, summing to 3.9 min.", "r²SCAN single point with band energies, 3 runs (55 atoms, 3×3×3 k-mesh, bands at 10 k-points): 13 to 19 s each on 16 vCPUs (AMD EPYC), summing to 49 s.", "Together these used 76 vCPU-minutes."]}}